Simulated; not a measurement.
{"formula": "SrCaMgSbAs", "space_group": "Cmc2_1", "property": "Raman spectrum", "method": {"name": "harmonic modes at Γ, from force constants by displacements in r²SCAN+rVV10, and Born charges and Raman tensors by perturbation theory in r²SCAN, with Placzek's formula for a powder's areas at 532 nm and 300 K, off resonance", "program": "The DFT code, with our own scripts for the modes, their symmetries and their areas", "known_error": "In our tests on 40 insulators, half of 110 measured Raman lines were met within 1.4%, and nine in ten within 7%; the line of largest area was the one that is measured strongest in 8 of 10 crystals (whose spectra we took from memory), and no efficiency was set against a measured one."}, "notes": ["Strongest means of largest area. Widths aren't calculated, and a narrow line may stand taller.", "Only a few kinds of bond are examined in naming a mode's motion, so it may also stretch others.", "Stability away from Γ wasn't calculated.", "The values leave out spin–orbit coupling.", "The remaining notes are on the crystal's structure and ground state.", "Without spin–orbit coupling, a narrow gap in r²SCAN+rVV10 of a compound of Sb, Te, Hg or Tl can be too wide as well as too narrow."], "caution": "Some of these results are doubtful; see the notes after them.", "structure": {"cell": {"a": 4.539, "b": 17.746, "c": 7.073}, "sites": [["Sr", "4a", 0, 0.1913, 0], ["Ca", "4a", 0, 0.0207, 0.2808], ["Mg", "4a", 0, 0.4074, 0.1216], ["Sb", "4a", 0, 0.1713, 0.5107], ["As", "4a", 0, 0.4444, 0.4954]], "relaxed_in": "r²SCAN+rVV10", "starting_structure": "a calculated one from the Open Quantum Materials Database"}, "values": {"lines_allowed_by_symmetry": 27, "strongest_line_cm-1": 100, "strongest_line_percent_of_area": 16, "strongest_line_efficiency_1e-9_per_cm_per_sr": 490, "total_efficiency_1e-9_per_cm_per_sr": 3000, "lines": [{"frequency_cm-1": 72, "symmetry": "B2", "area_percent_of_strongest": "<1", "kinetic_energy_and_motion": "Sb 66%, Sr 29%"}, {"frequency_cm-1": 73, "symmetry": "A2", "area_percent_of_strongest": 25, "kinetic_energy_and_motion": "Sr 65%, Sb 31%"}, {"frequency_cm-1": 82, "symmetry": "A1", "area_percent_of_strongest": 93, "kinetic_energy_and_motion": "Sb 50%, Sr 25%"}, {"frequency_cm-1": 85, "symmetry": "A1", "area_percent_of_strongest": 24, "kinetic_energy_and_motion": "Sr 68%, Sb 17%"}, {"frequency_cm-1": 88, "symmetry": "B1", "area_percent_of_strongest": 5, "kinetic_energy_and_motion": "Sr 62%, As 21%, Ca 15%"}, {"frequency_cm-1": 98, "symmetry": "A1", "area_percent_of_strongest": 65, "kinetic_energy_and_motion": "Sb 45%, As 38%"}, {"frequency_cm-1": 100, "symmetry": "B2", "area_percent_of_strongest": 13, "kinetic_energy_and_motion": "Sr 69%, Sb 28%"}, {"frequency_cm-1": 100, "symmetry": "A2", "area_percent_of_strongest": 100, "kinetic_energy_and_motion": "Sb 56%, Sr 26%"}, {"frequency_cm-1": 116, "symmetry": "B1", "area_percent_of_strongest": 12, "kinetic_energy_and_motion": "Sb 54%, As 29%"}, {"frequency_cm-1": 122, "symmetry": "A1", "area_percent_of_strongest": 30, "kinetic_energy_and_motion": "Sr 68%, Sb 22%"}, {"frequency_cm-1": 125, "symmetry": "B2", "area_percent_of_strongest": 7, "kinetic_energy_and_motion": "Sr 54%, As 42%"}, {"frequency_cm-1": 125, "symmetry": "A2", "area_percent_of_strongest": 2, "kinetic_energy_and_motion": "As 87%"}, {"frequency_cm-1": 131, "symmetry": "B2", "area_percent_of_strongest": 4, "kinetic_energy_and_motion": "Sb 56%, As 24%"}, {"frequency_cm-1": 137, "symmetry": "A1", "area_percent_of_strongest": 34, "kinetic_energy_and_motion": "As 66%, Sb 17%"}, {"frequency_cm-1": 152, "symmetry": "A2", "area_percent_of_strongest": 3, "kinetic_energy_and_motion": "Ca 95%"}, {"frequency_cm-1": 154, "symmetry": "B2", "area_percent_of_strongest": 24, "kinetic_energy_and_motion": "As 62%, Mg 20%"}, {"frequency_cm-1": 164, "symmetry": "A1", "area_percent_of_strongest": 7, "kinetic_energy_and_motion": "Ca 66%"}, {"frequency_cm-1": 168, "symmetry": "A1", "area_percent_of_strongest": 85, "kinetic_energy_and_motion": "Ca 68%"}, {"frequency_cm-1": 173, "symmetry": "B1", "area_percent_of_strongest": 17, "kinetic_energy_and_motion": "Ca 66%, As 29%"}, {"frequency_cm-1": 181, "symmetry": "B2", "area_percent_of_strongest": 12, "kinetic_energy_and_motion": "Mg 44%, As 29%, Ca 24%; stretches Mg–As"}, {"frequency_cm-1": 196, "symmetry": "A1", "area_percent_of_strongest": 24, "kinetic_energy_and_motion": "Mg 67%, As 26%; stretches Mg–As"}, {"frequency_cm-1": 202, "symmetry": "B2", "area_percent_of_strongest": 4, "kinetic_energy_and_motion": "Ca 80%"}, {"frequency_cm-1": 257, "symmetry": "B2", "area_percent_of_strongest": "<1", "kinetic_energy_and_motion": "Ca 50%, Mg 45%"}, {"frequency_cm-1": 270, "symmetry": "B2", "area_percent_of_strongest": 5, "kinetic_energy_and_motion": "Mg 73%, Ca 19%; stretches Mg–As"}, {"frequency_cm-1": 277, "symmetry": "A1", "area_percent_of_strongest": 11, "kinetic_energy_and_motion": "Mg 83%; stretches Mg–As and Mg–Sb"}, {"frequency_cm-1": 293, "symmetry": "A2", "area_percent_of_strongest": 6, "kinetic_energy_and_motion": "Mg 90%; stretches Mg–Sb"}, {"frequency_cm-1": 294, "symmetry": "B1", "area_percent_of_strongest": "<1", "kinetic_energy_and_motion": "Mg 88%; stretches Mg–Sb"}], "optical_modes_by_where_symmetry_allows_them": {"Raman": "5A2", "Raman and infrared": "9A1 + 4B1 + 9B2"}, "mean_electronic_permittivity": 8.32}, "ground_state": {"method": "r²SCAN+rVV10", "program": "dft", "energy_above_hull_meV_per_atom": 0, "magnetic_order": "none"}, "notes_on_the_results": {"notes": ["The line at 82 cm⁻¹ is 93% as strong as the strongest, so a small error could make them change places.", "In the vibration at 100 cm⁻¹, with the largest move of an atom taken as 0.1 Å, the first-order changes of length include −0.02 to +0.02 Å for Mg–Sb (2.78 Å long), −0.06 to +0.06 Å for Ca–As (3.05 to 3.10 Å long, and changing most at 3.10), −0.02 to +0.02 Å for Sr–As (3.31 Å long) and −0.12 to +0.12 Å for Sr–Sb (3.33 to 3.63 Å long, and changing most at 3.33).", "With a least direct gap of only 1.32 eV in r²SCAN+rVV10, the Raman strengths are rough, and in our test a gap of 1.2 eV gave ZnO the wrong strongest line. They grow fast as a gap narrows, so any error in the gap shows in them, and a laser of 2.33 eV that is near the real gap, or above it, gives other strengths, by resonance.", "Polar modes are given at their transverse frequencies, with only the Raman area that is scattered within about 15 cm⁻¹ of those. Their longitudinal and oblique waves scatter at other frequencies, up to 305 cm⁻¹, and are left out of the lines, the total and the shares."]}, "run_times": {"this_property": ["r²SCAN+rVV10 finite-difference Γ-point phonons with their ground state (10 atoms, 120 k-points): 89 s on 16 vCPUs (AMD EPYC).", "r²SCAN DFPT permittivity and Born charges with their ground state (10 atoms, 120 k-points, 360-point k-mesh for the density and further k-points of its own for the field's response): 71 s on 16 vCPUs (AMD EPYC).", "r²SCAN DFPT Raman tensors and χ⁽²⁾ with their ground state (10 atoms, 36 k-points, 288-point k-mesh for the density and further k-points of its own for the field's response): 9.2 min on 16 vCPUs (AMD EPYC).", "Together these used 3.2 vCPU-hours."]}}